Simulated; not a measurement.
{"formula": "Ag2CuCl2F", "space_group": "Cmc2_1", "property": "refractive index and optical absorption", "method": {"name": "r²SCAN+rVV10 by independent particles, moved to HSE06's gap, without excitons, local fields, phonons or spin–orbit coupling", "program": "dft", "known_error": "In our tests on 54 crystals with direct gaps over 1.2 eV, it missed the refractive index measured below the gap by 3% on average, while Abbe numbers were about a quarter too high, and absorption near the edge was often only half the measured."}, "notes": ["The onsets share the error of HSE06's gap. In our tests on 80 compounds of Cu or Ag, HSE06 missed the measured gap by 0.35 eV on average, and was usually too narrow.", "The remaining notes are on the crystal's structure and ground state.", "r²SCAN binds monovalent Cu in halides too weakly against divalent Cu and the metal, by 0.3 to 0.5 eV for each Cu atom in our tests against measurement. So it makes the real CuCl, CuBr and CuI unstable, and halides with less Cu too stable.", "r²SCAN+rVV10 puts Cu's and Ag's filled d levels too high, so such a compound's gap is typically 1 to 2 eV too narrow, and can close."], "caution": "Some of these results are doubtful; see the notes after them.", "values": {"refractive_index_at_long_wavelengths": 2.2, "electronic_permittivity": 4.84, "refractive_index_at_589_nm": 2.41, "refractive_index_at_589_nm_by_polarisation": {"along a": 2.34, "along b": 2.56, "along c": 2.31}, "birefringence_at_long_wavelengths": 0.103, "birefringence_at_589_nm": 0.245, "abbe_number": null, "onset_of_direct_absorption_at_1_per_μm_eV": 2.44, "onset_above_band_gap_eV": 0.44, "onset_of_direct_absorption_at_10_per_μm_eV": 2.88, "direct_absorption_at_589_nm_per_μm": 0.018, "efficiency_of_an_ideal_solar_cell_0.5_μm_thick_by_direct_absorption_percent": 12.1}, "structure": {"cell": {"a": 13, "b": 5.941, "c": 5.546}, "sites": [["Ag", "8b", 0.1101, 0.1153, 0], ["Cu", "4a", 0, 0.2953, 0.4223], ["Cl", "8b", 0.1701, 0.2881, 0.4103], ["F", "4a", 0, 0.363, 0.8064]], "relaxed_in": "r²SCAN+rVV10", "starting_structure": "a calculated one from the Alexandria database"}, "ground_state": {"method": "r²SCAN+rVV10", "program": "dft", "energy_above_hull_meV_per_atom": 97, "magnetic_order": "none"}, "notes_on_the_results": {"notes": ["Every transition is moved up by 0.93 eV, which makes the least direct gap 2.00 eV, as in HSE06. That is also its band gap.", "The transition across r²SCAN+rVV10's least direct gap, at Γ, is forbidden or nearly so: its Kane energy 2|p|²/m is under 0.01 eV. No transition at that point up to 3.0 eV higher has a mean Kane energy of 1 eV.", "Direct absorption that is under 1 per μm, but can still matter in a thick piece, begins at the least direct gap of 2.00 eV.", "Some polarisation reaches 1 per μm at 2.34 eV, and at 2.69 eV all of them do, a spread of 0.34 eV. By axis, it is first reached at 2.57 eV along a, 2.34 eV along b and 2.69 eV along c.", "Up to 9 eV, the mean ε₂, smoothed by 0.1 eV, has peaks of 3.9 at 3.0 eV, 2.8 at 4.6 eV, 3.0 at 6.0 eV and 4.2 at 8.2 eV.", "Light of 589 nm lies above the direct gap, so the index there is the real part of a complex one, which we haven't tested and which can change fast with the wavelength. The mean index rises by 0.3096 from 656 to 486 nm, for an Abbe number of 4.5, which doesn't count, since the crystal absorbs at or near those wavelengths.", "Sunlight (AM1.5G) offers 14.7 mA/cm² above the band gap of 2.00 eV, of which a film 500 nm thick on a mirror, with no reflection at its front, absorbs 7.9. With only the radiative loss of a perfect absorber with that gap, a film's efficiency would be 12.1%.", "The remaining notes are on the crystal's structure and ground state.", "The crystal's strongest bonds, judged by their lengths, formed layers before its relaxation, and now form a three-dimensional network."]}, "run_times": {"this_property": ["HSE06 single point with band energies (12 atoms, 90 k-points, bands at 5 k-points): 24 s on 16 vCPUs (AMD EPYC).", "r²SCAN+rVV10 single point with independent-particle optics (12 atoms, 96 k-points, 48-point k-mesh for the optics, 121 bands, k·p interpolation between the k-points): 68 s on 4 vCPUs (Intel Xeon).", "r²SCAN+rVV10 single point with independent-particle optics (12 atoms, 96 k-points, 1 k-point for the optics, 17 empty bands): 42 s on 4 vCPUs (Intel Xeon).", "Together these used 14 vCPU-minutes."]}}